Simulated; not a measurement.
{"material": "amorphous Hf₇₁Si₂₉ oxide", "family": "amorphous high-κ oxides", "design": {"base": "Hf", "second": "Si", "second_percent": 29, "third": null, "third_percent": 0, "fourth": null, "fourth_percent": 0, "nitrogen": 0}, "nominal_atomic_percent": {"Hf": 23.67, "O": 66.67, "Si": 9.67}, "method": "One cell of this glass, which learned potentials quenched from the melt and DFT then relaxed. One cell's values scatter about the glass's. Springs kept the hot anions from pairing. So fast a quench leaves more disorder than a real glass has, and the composition may really crystallise or unmix. VASP then calculated the cells in r²SCAN+rVV10 at one k-point, without spin. A cell counts as relaxed if no force is over 0.15 eV/Å. A learned potential proposes how the ions follow a strain or a field, and directions in which it slides are pinned. That can leave one cell's modulus a fifth too high. The moduli are Voigt's averages, an upper bound. Neighbours are counted within 1.32 times the cation's usual distance to its three nearest anions, and their means are over the cations. The mean bond length averages each kind of bond's median. The formation energy is from the elements' crystals and molecules, whose runs had their own cutoff and k-meshes, with no correction. The electrons' responses are plain r²SCAN's. The spectrum is of independent electrons on a finer mesh, with the empty bands raised by HSE06's shift. Tauc's line is fitted where α is 30,000 to 200,000 per cm, and no gap is given where it ends well below the cells' lowest transitions. The index is at 633 nm, from ε∞ in a finite field, with that spectrum's dispersion.", "check_against_measurements": {"summary": "Against measurements on dense films and bulk glasses of oxides and oxynitrides, this method's mean error, and its root-mean-square error in a change, were: density 1% low and 5% (45 cases); Young's modulus 18% low and 21% (29 cases); index 1% high and 3% (34 cases); dielectric constant κ 3% low and 37% (76 cases); Tauc gap 13% low and 23% (31 cases, and 1 with no value). Over amorphous materials of all sorts, they were 1% high and 2% for 50 bond lengths, and 1% high and 13% for 53 coordination numbers. No formation energy or thermal conductivity was compared.", "properties": {"density": {"bar": "met", "least_change_taken_as_resolved": "12%"}, "Young's modulus": {"bar": "missed, with an error in a change of 21% (23% among films), against a bar of 11% and 64% for predicting no change", "least_change_taken_as_resolved": "26%"}, "refractive index": {"bar": "missed, with an error in a change of 4.1% among films, against a bar of 3.5% and 19% for predicting no change", "least_change_taken_as_resolved": "7%"}, "dielectric constant κ": {"bar": "missed, with an error in a change of 37% (45% among films), against a bar of 15% and 90% for predicting no change", "least_change_taken_as_resolved": "57%"}, "Tauc gap": {"bar": "missed, with an error in a change of 23%, against a bar of 9% and 39% for predicting no change", "least_change_taken_as_resolved": "26%"}, "mean bond length": {"bar": "missed, with an error in a change of 2.7% among films, against a bar of 2% and 22% for predicting no change", "least_change_taken_as_resolved": "4%"}, "mean coordination number": {"bar": "missed, with an error in a change of 13% (15% among films), against a bar of 10% and 69% for predicting no change", "least_change_taken_as_resolved": "17%"}}}, "atoms_in_the_cell": {"Hf": 24, "O": 68, "Si": 10}, "density_g_per_cm3": 6.952, "youngs_modulus_gpa": 123.759, "mean_coordination": 5.559, "mean_bond_length_angstrom": 2.003, "formation_energy_ev_per_atom": -3.493, "bulk_modulus_gpa": 85.462, "shear_modulus_gpa": 49.164, "failures": [], "structure_from_the_learned_potential": {"cubic_cell_side_angstrom": 11.084, "positions_angstrom": {"Hf": [[0.936, 7.864, 0.117], [4.305, 2.734, 6.028], [10.734, 9.689, 8.46], [9.194, 1.411, 10.09], [7.28, 4.876, 5.725], [4.628, 0.411, 8.493], [6.031, 4.148, 8.927], [1.455, 2.044, 8.42], [0.557, 4.943, 9.922], [3.689, 5.661, 0.893], [8.554, 2.233, 4.061], [9.789, 3.509, 7.396], [8.658, 6.353, 8.723], [0.56, 6.785, 7.059], [1.041, 6.99, 3.473], [3.694, 2.621, 10.917], [0.284, 2.617, 1.452], [1.626, 11.019, 0.191], [5.971, 3.732, 2.352], [8.14, 8.515, 6.486], [6.737, 6.65, 0.711], [0.733, 1.988, 4.727], [7.256, 9.795, 9.85], [2.979, 4.1, 3.687]], "O": [[7.341, 8.413, 0.164], [11.0, 1.049, 11.075], [10.439, 5.349, 7.901], [9.963, 1.265, 5.463], [2.714, 2.393, 4.843], [5.976, 3.682, 6.699], [4.755, 7.387, 0.262], [1.122, 3.474, 3.29], [7.988, 4.46, 7.907], [5.178, 0.924, 6.449], [5.061, 9.82, 10.037], [4.878, 3.352, 4.036], [9.43, 5.106, 10.35], [6.417, 6.324, 4.664], [4.679, 4.479, 10.668], [6.48, 9.621, 6.353], [2.138, 1.717, 1.101], [1.38, 0.204, 4.29], [7.779, 8.286, 8.591], [6.98, 5.856, 9.826], [9.035, 3.705, 5.532], [8.937, 1.635, 7.881], [5.492, 2.097, 1.023], [8.025, 6.517, 6.712], [7.716, 6.948, 2.399], [0.543, 0.31, 8.169], [3.354, 4.732, 5.829], [1.907, 5.518, 7.989], [4.619, 5.343, 8.085], [0.398, 6.276, 5.194], [7.342, 1.584, 2.582], [2.137, 3.425, 9.837], [3.605, 3.771, 1.759], [5.711, 10.969, 4.186], [6.548, 0.122, 8.576], [3.538, 7.909, 9.085], [7.715, 3.03, 9.991], [1.183, 10.189, 1.938], [8.104, 8.373, 4.526], [10.274, 2.042, 3.131], [2.963, 0.791, 9.894], [9.191, 10.532, 9.546], [0.448, 9.602, 10.302], [5.755, 10.624, 1.681], [1.656, 8.699, 4.085], [3.672, 9.976, 7.468], [7.62, 0.862, 5.599], [2.084, 6.231, 10.897], [7.601, 0.498, 0.126], [7.395, 3.879, 3.805], [1.379, 8.626, 7.691], [9.39, 2.795, 0.666], [0.116, 7.39, 1.816], [2.764, 9.089, 0.179], [10.029, 7.946, 7.422], [7.461, 4.574, 1.061], [10.967, 6.996, 9.745], [0.486, 4.372, 0.712], [3.558, 10.124, 3.051], [0.582, 2.82, 6.683], [2.639, 5.99, 2.844], [5.387, 5.64, 2.043], [5.706, 8.478, 3.266], [5.027, 2.367, 9.306], [9.295, 10.235, 6.874], [3.189, 1.967, 7.494], [10.731, 3.003, 9.2], [3.19, 7.252, 6.647]], "Si": [[6.203, 11.028, 5.696], [8.499, 3.981, 11.071], [6.576, 0.89, 1.322], [8.969, 0.677, 6.579], [6.993, 7.512, 3.706], [4.09, 8.594, 10.447], [3.356, 5.674, 7.182], [5.16, 9.974, 3.045], [1.955, 10.116, 3.358], [3.031, 8.548, 7.683]]}}, "structure_relaxed_by_dft": {"cubic_cell_side_angstrom": 11.053, "positions_angstrom": {"Hf": [[0.895, 7.864, 0.114], [4.292, 2.724, 6.011], [10.703, 9.649, 8.432], [9.184, 1.41, 10.054], [7.264, 4.858, 5.713], [4.627, 0.422, 8.473], [6.03, 4.132, 8.909], [1.451, 2.026, 8.41], [0.569, 4.94, 9.887], [3.659, 5.661, 0.899], [8.527, 2.218, 4.058], [9.776, 3.505, 7.368], [8.656, 6.341, 8.708], [0.567, 6.764, 7.019], [0.984, 6.935, 3.444], [3.684, 2.626, 10.895], [0.29, 2.615, 1.457], [1.639, 10.99, 0.203], [5.953, 3.715, 2.341], [8.114, 8.479, 6.471], [6.722, 6.633, 0.72], [0.725, 1.982, 4.717], [7.244, 9.775, 9.825], [2.972, 4.096, 3.683]], "O": [[7.322, 8.397, 0.176], [11.005, 1.074, 11.015], [10.432, 5.337, 7.887], [9.928, 1.259, 5.456], [2.7, 2.393, 4.827], [5.965, 3.66, 6.689], [4.741, 7.367, 0.261], [1.109, 3.476, 3.286], [7.979, 4.441, 7.887], [5.154, 0.919, 6.433], [5.054, 9.809, 10.013], [4.862, 3.34, 4.027], [9.419, 5.092, 10.33], [6.398, 6.317, 4.67], [4.664, 4.48, 10.638], [6.436, 9.567, 6.34], [2.153, 1.711, 1.123], [1.369, 0.188, 4.302], [7.767, 8.26, 8.57], [6.977, 5.836, 9.812], [9.021, 3.695, 5.51], [8.918, 1.639, 7.865], [5.474, 2.093, 1.007], [8.036, 6.484, 6.693], [7.72, 6.895, 2.403], [0.523, 0.306, 8.114], [3.341, 4.721, 5.81], [1.915, 5.514, 7.976], [4.633, 5.347, 8.053], [0.373, 6.206, 5.169], [7.313, 1.587, 2.574], [2.136, 3.426, 9.81], [3.598, 3.765, 1.747], [5.68, 10.925, 4.172], [6.561, 0.128, 8.529], [3.545, 7.9, 9.044], [7.705, 3.017, 9.965], [1.156, 10.148, 1.938], [8.084, 8.371, 4.505], [10.245, 2.025, 3.127], [2.953, 0.797, 9.862], [9.174, 10.5, 9.529], [0.46, 9.605, 10.264], [5.708, 10.599, 1.665], [1.599, 8.636, 4.081], [3.664, 9.97, 7.432], [7.584, 0.849, 5.589], [2.065, 6.251, 10.849], [7.582, 0.495, 0.124], [7.368, 3.864, 3.805], [1.379, 8.602, 7.669], [9.378, 2.784, 0.674], [0.061, 7.36, 1.798], [2.752, 9.065, 0.176], [10.011, 7.921, 7.363], [7.438, 4.551, 1.068], [10.888, 7.012, 9.705], [0.509, 4.366, 0.712], [3.522, 10.052, 3.049], [0.592, 2.816, 6.667], [2.61, 5.98, 2.82], [5.362, 5.629, 2.043], [5.694, 8.438, 3.221], [5.029, 2.358, 9.29], [9.255, 10.197, 6.861], [3.186, 1.975, 7.488], [10.707, 3.003, 9.171], [3.19, 7.241, 6.609]], "Si": [[6.17, 10.977, 5.684], [8.484, 3.969, 11.049], [6.552, 0.884, 1.316], [8.932, 0.671, 6.571], [6.981, 7.489, 3.692], [4.081, 8.577, 10.416], [3.36, 5.668, 7.16], [5.126, 9.931, 3.03], [1.92, 10.059, 3.365], [3.028, 8.539, 7.644]]}}, "run_times": ["melt and quench on the learned potential PET-MAD-S 1.6 (with VASP's single points, to correct its pressure), 3 runs (102 atoms): 4,100 to 6,893 s each on 4 vCPUs (AMD EPYC, Intel Xeon).", "r²SCAN+rVV10 relaxation in VASP, 6 runs (99 to 102 atoms): 292 to 1,694 s each on 16 vCPUs (AMD EPYC, Intel Xeon).", "r²SCAN response to a field in VASP, 4 runs (99 to 102 atoms): 719 to 2,144 s each on 16 vCPUs (AMD EPYC, Intel Xeon).", "r²SCAN+rVV10 force constants in VASP, 4 runs (99 to 102 atoms): 513 to 877 s each on 16 vCPUs (AMD EPYC, Intel Xeon).", "r²SCAN+rVV10 elastic constants in VASP, 6 runs (99 to 102 atoms): 1,227 to 1,887 s each on 16 vCPUs (AMD EPYC).", "HSE06 levels in VASP, 4 runs (99 to 102 atoms): 152 to 370 s each on 16 vCPUs (AMD EPYC, Intel Xeon).", "r²SCAN optical spectrum in VASP, 4 runs (99 to 102 atoms): 516 to 680 s each on 16 vCPUs (AMD EPYC, Intel Xeon).", "melt and quench on the learned potential PET-MAD-S 1.6, 3 runs (99 to 102 atoms): 7,546 to 7,754 s each on 4 vCPUs (AMD EPYC).", "r²SCAN response to a field in VASP (again, by damped steps, as the Born charges had missed their sum rule) (102 atoms): 1,377 s on 16 vCPUs (Intel Xeon)."]}